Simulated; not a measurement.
{"formula": "Ca2PtBi", "space_group": "P4/mmm", "property": "orbital make-up of the electronic states", "method": {"name": "r²SCAN+rVV10, with Löwdin's projections of the states", "program": "our DFT code", "known_error": "In our tests on 61 crystals, our DFT code and VASP agreed within 0.05 eV on a centre and 1 point on a share nine times in ten, but another choice of orbitals often changes a share by 10 to 60% of itself, and typically moves a centre by 0.1 eV, or by 0.3 for an early metal's d and 0.7 for a metal's p."}, "notes": ["Our DFT code projects the states on free atoms' orbitals, made orthogonal by Löwdin's method, and our own script averages over energy, so counts and shares are approximate.", "A shell's centre is the mean energy of the middle 80% of its filled states, over all its element's atoms, and its marks are the means around their 10% and 90% points. Its count includes its share of the bonds, so a formally empty shell has one too.", "Energies are from the Fermi level, and states are counted down to −12 eV, or −17 for Bi 6s and Bi 6p. A shell may have gaps between its marks, so its centre is a mean and needn't be a level. Weight in a distant band can pull a mark far out, and the centre too.", "Densities of states are of both spins, and are converged to about 5%, except beside narrow peaks and in dips. Those at the Fermi level are averaged over about 0.1 eV, so beside a steep edge they take in its tail.", "The rest of the states lies in shells that aren't named, such as most elements' outer s, or in no orbital, as between the atoms. Most metals' empty p shells aren't projected on, so their neighbours' counts and shares take in part of that weight.", "The empty d shell of Ca is projected on for the shares, and not for the counts.", "The d shell of Ca is wide enough to take in part of the neighbours' states, so its weight at the Fermi level can be too high.", "These states are calculated without spin–orbit coupling, which would split Bi 6p and Pt 5d."], "structure": {"cell": {"a": 3.513, "c": 8.106}, "sites": [["Ca", "2g", 0, 0, 0.2084], ["Pt", "1c", 0.5, 0.5, 0], ["Bi", "1d", 0.5, 0.5, 0.5]], "relaxed_in": "r²SCAN+rVV10", "starting_structure": "a calculated one from the Alexandria database"}, "values": {"filled_shells": {"Pt 5d": {"electrons_per_atom": 9.5, "centre_eV": -2.87, "lower_mark_eV": -3.6, "upper_mark_eV": -2.0}, "Bi 6s": {"electrons_per_atom": 1.9, "centre_eV": -10.99, "lower_mark_eV": -12.0, "upper_mark_eV": -7.4}, "Bi 6p": {"electrons_per_atom": 4.1, "centre_eV": -2.57, "lower_mark_eV": -4.3, "upper_mark_eV": -0.8}}, "states_at_the_fermi_level_per_eV_per_atom": 0.28, "mean_states_per_eV_per_atom_in_ranges_from_the_fermi_level": {"−1.5 to 0 eV": 0.36, "−0.3 to 0 eV": 0.25, "0 to 0.3 eV": 0.3, "0 to 1.5 eV": 0.41}, "shares_at_the_fermi_level_percent": {"Ca 3d": 32, "Bi 6p": 32, "Pt 5d": 8, "Bi 6s": 3, "the rest": 26}, "states_at_the_fermi_level_per_eV_per_atom_of_its_element": {"Ca 3d": 0.18, "Pt 5d": 0.091, "Bi 6s": 0.029, "Bi 6p": 0.36}}, "ground_state": {"method": "r²SCAN+rVV10", "program": "our DFT code", "energy_above_hull_meV_per_atom": 144, "magnetic_order": "none"}, "notes_on_the_results": {"notes": ["Within 1.5 eV of the Fermi level the density of states, per eV and atom and averaged over about 0.1 eV, is highest (0.61) at the lower end of that range. Within 1.5 eV of the Fermi level it is lowest (0.24) at −0.15 eV."]}, "run_times": {"this_property": ["Our DFT code, r²SCAN+rVV10 single point with density of states, 2 runs (4 atoms, 500 k-points, 2,888-point k-mesh for the density of states): 18 s each on 4 vCPUs (AMD EPYC).", "Of these, the runs added for the analysis of the shells (methods run: r²SCAN+rVV10) used 72 vCPU-seconds.", "Of these, the runs added for the analysis of the Fermi level (methods run: r²SCAN+rVV10) used 72 vCPU-seconds.", "A calculation may also rest on runs that weren't added for it."]}}